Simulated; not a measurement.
{"formula": "Tl2CdF8", "space_group": "C2/m", "property": "spin–orbit splittings at the band edges", "method": {"name": "r²SCAN with spin–orbit coupling", "program": "dft", "known_error": "In our tests on 11 semiconductors with no atom heavier than tellurium, r²SCAN's split-off energies were typically 5% under the measured ones (in Carrier and Wei, arXiv:cond-mat/0403409), while its gaps are usually too narrow, and its spin splittings have had only one test against measurement (Sakano et al., arXiv:1205.3005)."}, "notes": ["The bands, and so the gap, were made self-consistent with spin–orbit coupling, with no atom moved.", "The crystal has an inversion, which with time reversal keeps every level twofold, so no band's spins are split.", "The remaining notes are on the crystal's structure and ground state.", "The gap of a halide in r²SCAN is typically 25 to 35% too narrow, by our tests."], "values": {"r²SCAN_gap_without_the_coupling_eV": 2.36, "r²SCAN_gap_with_the_coupling_eV": 2.35, "valence_top_at": "Γ", "conduction_bottom_at": "Γ", "valence_spin_splitting_meV": 0, "valence_spin_splitting_coefficient_α_eV_Å": 0, "conduction_spin_splitting_meV": 0, "conduction_spin_splitting_coefficient_α_eV_Å": 0}, "structure": {"cell": {"a": 9.32, "b": 6.939, "c": 5.32, "beta": 104.42}, "sites": [["Tl", "4i", 0.3221, 0, 0.5624], ["Cd", "2a", 0, 0, 0], ["F", "4i", 0.1634, 0, 0.7794], ["F", "4i", 0.4353, 0, 0.2505], ["F", "8j", 0.1478, 0.195, 0.2923]], "relaxed_in": "r²SCAN", "starting_structure": "a calculated one from the Alexandria database"}, "ground_state": {"method": "r²SCAN", "program": "dft", "energy_above_hull_meV_per_atom": 33, "magnetic_order": "none"}, "notes_on_the_results": {"notes": ["Without the coupling, neither edge is a threefold level that lies clear of the other bands, so no split-off energy is given."]}, "run_times": {"this_property": ["r²SCAN+SOC single point with band energies (11 atoms, 60 k-points, with a search for the band edges over many further k-points): 13 s on 16 vCPUs (Intel Xeon)."]}}